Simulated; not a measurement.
{"formula": "Y5In2Ga", "space_group": "Pbam", "property": "optical response and colour of a metal", "method": {"name": "r²SCAN", "program": "dft", "known_error": "In our tests on 21 metals, its reflectance near 633 nm missed the measured one by 4 percentage points in the median, but by 19 to 28 in copper, TiN and AuAl₂, and in an earlier test by 38 in VN."}, "notes": ["The spectrum is that of independent particles, without local fields or spin–orbit coupling. The free electrons' damping isn't calculated, but taken as 0.1 eV. The transitions between bands are smeared by 0.1 eV, and their lifetimes, which would smooth peaks and dips, are left out.", "A reflectance is a flat surface's at normal incidence, and the colour is that of its mirror reflection in daylight. They and ε are means over polarisations. The film is free-standing and has that mean ε, and the sunlight is AM1.5G. The sphere is far smaller than the wavelength, and a value for a range is a mean over photon energy.", "The lowest plasmon is taken as the first energy at which ε₁ rises through zero with an ε₂ under 2, or under 5 if that zero is sharp. The strongest peak of energy loss can lie far higher. Over 8 eV ε₁ often grazes zero, so the plasmon can be many eV wide, and another zero could have counted. Its energy hasn't been tested against measurement."], "values": {"unscreened_plasma_energy_of_free_electrons_eV": 1.78, "least_unscreened_plasma_energy_over_polarisations_eV": 1.53, "polarisation_of_plasmon_and_onset": "along c", "lowest_plasmon_eV": 12.55, "interband_onset_eV": null, "reflectance_percent": {"450 nm": 43, "550 nm": 48, "633 nm": 55, "650 nm": 57}, "permittivity_at_633_nm": {"ε1": -3.9, "ε2": 16}, "interband_ε2": {"0.5 eV": 49, "0.75 eV": 37, "1 eV": 33, "1.25 eV": 33, "1.5 eV": 27, "2 eV": 15, "3 eV": 11, "5 eV": 5.8}, "plasmonic_quality_−ε1/ε2_at_633_nm": 0.25, "colour_CIELAB": {"L*": 76, "a*": 4, "b*": 6, "C*": 7}, "sunlight_absorbed_by_an_opaque_piece_percent": 45, "daylight_through_a_10_nm_film_percent": 33, "width_of_hyperbolic_range_eV": 0.0, "absorption_of_a_small_sphere_in_water_um2_per_um3": {"400 to 700 nm": 20, "700 to 1350 nm": 5.1}, "mean_interband_ε2_from_800_to_2500_nm": 35}, "structure": {"cell": {"a": 6.883, "b": 12.847, "c": 4.997}, "sites": [["Y", "2a", 0, 0, 0], ["Y", "4g", 0.1344, 0.2797, 0], ["Y", "4h", 0.1676, 0.5923, 0.5], ["In", "4h", 0.1115, 0.8434, 0.5], ["Ga", "2c", 0, 0.5, 0]], "relaxed_in": "r²SCAN", "starting_structure": "a calculated one from the Alexandria database"}, "ground_state": {"method": "r²SCAN", "program": "dft", "energy_above_hull_meV_per_atom": 41, "magnetic_order": "none"}, "notes_on_the_results": {"notes": ["The free electrons' plasma energy is 1.78 eV (1.9 along a, 1.5 along b and 1.9 along c). The plasmon is given for light polarised along c, where the crystal conducts best. That polarisation's ε₁ first rises through zero at 0.16 eV, but with an ε₂ of 123 that is too damped to count as a plasmon. The lowest zero that is sharp, or has little loss, is the plasmon at 12.55 eV.", "For light polarised along c, the ε₂ of the transitions between bands is already over 1 at 0.3 eV, the lowest energy that is looked at, so no onset is given. A clear window, in which it stays under 1 just above the plasmon, is looked for only where the plasmon lies under 5 eV.", "At 633 nm, depending on the polarisation, it reflects 57% along a, 55% along b and 54% along c, a contrast of 3 points.", "The absorption of a small sphere of it in water has no strong, clear peak between 0.5 and 5 eV, but rises to 73 μm² per μm³ by 5 eV. The sphere's plasmon needs ε₁ near −3.5 and a small ε₂.", "From 2.35 eV to 3.87 eV, ε₁ is negative for one polarisation and positive for another, and that is the widest of several such stretches. But to count as hyperbolic it has to be larger in size than ε₂ in both, and no such range is 0.05 eV wide. Within that stretch it comes nearest at 3.00 eV, where ε is −3.6 + 12i along a, −0.28 + 11i along b and 2.9 + 10i along c."]}, "run_times": {"this_property": ["r²SCAN single point with independent-particle optics (16 atoms, 140 k-points, 70-point k-mesh for the optics, 267 bands, k·p interpolation between the k-points): 67 s on 16 vCPUs (AMD EPYC)."]}}